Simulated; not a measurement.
{"formula": "Ba2YInTe5", "space_group": "Cmc2_1", "property": "the band gap as a Kohn–Sham gap plus an explicit derivative discontinuity", "method": {"name": "the GLLB-SC potential, starting from the crystal as relaxed in r²SCAN+rVV10", "program": "GPAW 26.7.0", "run_in": "GLLB-SC", "in_general": "Kuisma and colleagues' potential (2010) models exact exchange, and jumps when an electron is added. It runs self-consistently on the ground state's structure, in any antiferromagnetic order, without spin–orbit coupling. Against measured gaps (Tran and Blaha's list, 2017), at measured cells, ours err by 0.35 eV without bias for 29 common s–p semiconductors. They average 0.8 eV too high for 19 wide-gap insulators, and 0.9 too low for four copper(I) compounds. GPAW gives the levels and the discontinuity, and our own scripts find the band edges. Any check in JDFTx uses pseudopotentials from an atomic solver of our own, since it can't read GPAW's files."}, "structure": {"cell": {"a": 4.545, "b": 20.228, "c": 14.189}, "sites": [["Ba", "4a", 0, 0.1191, 0], ["Ba", "4a", 0, 0.1304, 0.3663], ["Y", "4a", 0, 0.2088, 0.6642], ["In", "4a", 0, 0.444, 0.249], ["Te", "4a", 0, 0.049, 0.6316], ["Te", "4a", 0, 0.2922, 0.0207], ["Te", "4a", 0, 0.3097, 0.3174], ["Te", "4a", 0, 0.3563, 0.681], ["Te", "4a", 0, 0.4956, 0.921]], "relaxed_in": "r²SCAN+rVV10", "starting_structure": "a measured one from the Crystallography Open Database"}, "values": {"band_gap_in_GLLB-SC_in_eV": 1.48, "excess_of_the_least_direct_gap_over_the_band_gap_in_GLLB-SC_in_eV": 0}, "notes_on_the_results": {"notes": ["Band gap in GLLB-SC, by GPAW, on the structure that r²SCAN+rVV10 gave: 1.48 eV, direct, at Γ.", "The Kohn–Sham levels lie 1.03 eV apart, and the derivative discontinuity raises the empty ones by 0.45 eV.", "Band gap in r²SCAN+rVV10 itself, by our DFT code in the ground state: 1.06 eV, direct, at Γ."]}, "run_times": {"this_calculation": ["GPAW, GLLB-SC ground state and band-edge search (18 atoms, 20 k-points): 19 min on 16 vCPUs (AMD EPYC)."]}}